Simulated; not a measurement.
{"formula": "Cu2ZrTe2S", "space_group": "C2/m", "property": "Bader charges", "method": {"name": "r²SCAN, with Bader's analysis of the density", "program": "our DFT code", "known_error": "In our tests on over 100 crystals, our DFT code's and VASP's mean charges of an element differed by 0.01 e in the median, and by about 0.3 e at most, in perchlorates, where our DFT code's match a calculation with all the electrons."}, "notes": ["Sites are numbered by element in the order of the structure's list, and are given only where an element's atoms differ by 0.05 e or more.", "A Bader charge is not an oxidation state: in a salt it's usually smaller, and in an alloy it also counts how the atoms share the space.", "Our own script averages the atoms' charges, and gives any maximum of the density on a bond between two like atoms of a non-metal or metalloid to those atoms.", "The values leave out spin–orbit coupling.", "The remaining notes are on the crystal's structure and ground state.", "r²SCAN puts Cu's and Ag's filled d levels too high, so such a compound's gap is typically 0.6 to 1.1 eV too narrow, and can close."], "structure": {"cell": {"a": 19.664, "b": 4.011, "c": 7.251, "beta": 98.59}, "sites": [["Cu", "4i", 0.0419, 0, 0.1623], ["Cu", "4i", 0.2868, 0, 0.5774], ["Zr", "4i", 0.3614, 0, 0.9519], ["Te", "4i", 0.25, 0, 0.2182], ["Te", "4i", 0.4204, 0, 0.625], ["S", "4i", 0.0811, 0, 0.8781]], "relaxed_in": "r²SCAN", "starting_structure": "a calculated one from the Open Quantum Materials Database"}, "values": {"mean_charges_e": {"Cu": 0.2, "Zr": 1.86, "Te": -0.61, "S": -1.05}, "charges_of_unlike_sites_e": {"Cu1": 0.26, "Cu2": 0.14, "Te1": -0.74, "Te2": -0.47}, "mean_basin_volumes_Å3": {"Cu": 14.6, "Zr": 14.4, "Te": 35.1, "S": 27.7}}, "ground_state": {"method": "r²SCAN", "program": "our DFT code", "energy_above_hull_meV_per_atom": 9, "magnetic_order": "none"}, "run_times": {"this_property": ["Our DFT code, r²SCAN single point with Bader charges (12 atoms, 135 k-points): 34 s on 4 vCPUs (AMD EPYC)."]}}